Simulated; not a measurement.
{"formula": "Y2Ir3AuGe4", "space_group": "P-4m2", "property": "plasma frequency and Fermi velocity", "method": {"name": "r²SCAN", "program": "The DFT code and BoltzTraP2 26.3.1", "known_error": "In our tests on 28 metals, its plasma frequencies missed the measured ones by 13% in the median and were mostly too high, most of all in the magnets Fe and FeSn, at 1.7 and 2.6 times the measured."}, "notes": ["BoltzTraP2 interpolated the bands from 720 irreducible k-points. The sums over the Fermi surface are at 300 K, without spin–orbit coupling. The plasma frequency is Drude's, unscreened. All electrons are taken to have one mean free path λ, which isn't calculated. Correlations that make electrons heavier are left out."], "structure": {"cell": {"a": 4.237, "c": 10.162}, "sites": [["Y", "2g", 0, 0.5, 0.2613], ["Ir", "1a", 0, 0, 0], ["Ir", "2g", 0, 0.5, 0.6246], ["Au", "1b", 0.5, 0.5, 0], ["Ge", "1c", 0.5, 0.5, 0.5], ["Ge", "1d", 0, 0, 0.5], ["Ge", "2g", 0, 0.5, 0.8589]], "relaxed_in": "r²SCAN", "starting_structure": "a calculated one from the Alexandria database"}, "values": {"plasma_frequency_eV": 4.25, "rms_fermi_velocity_1e5_m_per_s": 5.25, "resistivity_times_mean_free_path_1e-16_ohm_m2": 14.7, "lowest_plasma_frequency_eV": 2.15, "highest_plasma_frequency_eV": 4.97, "resistivity_times_mean_free_path_along_best_axis_1e-16_ohm_m2": 10.7, "resistivity_times_mean_free_path_along_worst_axis_1e-16_ohm_m2": 59.2}, "ground_state": {"method": "r²SCAN", "program": "dft", "energy_above_hull_meV_per_atom": 77, "magnetic_order": "none"}, "notes_on_the_results": {"notes": ["The plasma frequency is 4.97 eV in the ab plane and 2.15 along c, with a root mean square of 4.25. On their own k-mesh, these sums have 0.46 states per eV and atom at the Fermi level.", "The resistivity times λ is 10.7 × 10⁻¹⁶ Ω m² in the ab plane and 59.2 along c, with a harmonic mean of 14.7."]}, "run_times": {"this_property": ["r²SCAN single point with band energies (10 atoms, 256 k-points, bands at 50 k-points): 41 s on 4 vCPUs (Intel Xeon).", "r²SCAN single point with band energies, 6 runs (10 atoms, 256 k-points): from 12 s (bands at 126 k-points) to 37 s (bands at 320 k-points) on 16 vCPUs (AMD EPYC), summing to 2.5 min.", "BoltzTraP2, band interpolation and Boltzmann transport, 4 runs (10 atoms, 7 bands): from 4 s (50 irreducible k-points) to 6 s (720 irreducible k-points) on 4 vCPUs, summing to 19 s.", "Together these used 45 vCPU-minutes."]}}